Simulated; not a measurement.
{"formula": "Y2Ag3BiS6", "space_group": "C2/m", "property": "Bader charges", "method": {"name": "r²SCAN, with Bader's analysis of the density", "program": "our DFT code", "known_error": "In our tests on over 100 crystals, our DFT code's and VASP's mean charges of an element differed by 0.01 e in the median, and by about 0.3 e at most, in perchlorates, where our DFT code's match a calculation with all the electrons."}, "notes": ["Sites are numbered by element in the order of the structure's list, and are given only where an element's atoms differ by 0.05 e or more.", "A Bader charge is not an oxidation state: in a salt it's usually smaller, and in an alloy it also counts how the atoms share the space.", "Our own script averages the atoms' charges, and gives any maximum of the density on a bond between two like atoms of a non-metal or metalloid to those atoms.", "The values leave out spin–orbit coupling.", "The remaining notes are on the crystal's structure and ground state.", "r²SCAN puts Cu's and Ag's filled d levels too high, so such a compound's gap is typically 0.6 to 1.1 eV too narrow, and can close.", "With spin–orbit coupling a gap in r²SCAN is usually too narrow, so it needn't be nearer the real one than the gap without."], "values": {"mean_charges_e": {"Ag": 0.5, "Y": 2.03, "Bi": 1.35, "S": -1.15}, "charges_of_unlike_sites_e": {"S1": -1.16, "S2": -1.26, "S3": -1.04}, "mean_basin_volumes_Å3": {"Ag": 19.0, "Y": 14.4, "Bi": 21.2, "S": 25.6}}, "structure": {"cell": {"a": 17.015, "b": 4.011, "c": 7.764, "beta": 100.13}, "sites": [["Ag", "2a", 0, 0, 0], ["Ag", "4i", 0.3302, 0, 0.6794], ["Y", "4i", 0.3328, 0, 0.1698], ["Bi", "2c", 0, 0, 0.5], ["S", "4i", 0.1672, 0, 0.5866], ["S", "4i", 0.1691, 0, 0.0744], ["S", "4i", 0.4981, 0, 0.2437]], "relaxed_in": "r²SCAN", "starting_structure": "a calculated one from the Alexandria database"}, "ground_state": {"method": "r²SCAN", "program": "our DFT code", "energy_above_hull_meV_per_atom": 29, "magnetic_order": "none"}, "run_times": {"this_property": ["Our DFT code, r²SCAN single point with Bader charges (12 atoms, 162 k-points): 26 s on 4 vCPUs (AMD EPYC)."]}}